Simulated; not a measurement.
{"formula": "Pt2Zn4GaAl", "space_group": "P-6m2", "property": "electric field gradients and quadrupole couplings", "method": {"name": "r²SCAN", "program": "dft", "known_error": "These runs use's own PAW data, which differ from the ground state's."}, "notes": ["The gradients are for atoms at rest. Vzz is the tensor's principal value of largest size. A coupling is the size of eQVzz/h, for the isotope's tabulated quadrupole moment Q (Stone, IAEA, INDC(NDS)-0833, 2021). A site's number counts its element's sites in the structure's order.", "Spin–orbit coupling is left out, which can move the gradients at and beside Pt. In our tests it moved some heavy elements' by next to nothing, and Bi's in Bi₂Se₃ by over half."], "caution": "Some of these results are doubtful; see the notes after them.", "structure": {"cell": {"a": 4.231, "c": 8.018}, "sites": [["Pt", "1a", 0, 0, 0], ["Pt", "1d", "1/3", "2/3", 0.5], ["Zn", "2g", 0, 0, 0.3275], ["Zn", "2h", "1/3", "2/3", 0.1756], ["Ga", "1e", "2/3", "1/3", 0], ["Al", "1f", "2/3", "1/3", 0.5]], "relaxed_in": "r²SCAN", "starting_structure": "a calculated one from the Open Quantum Materials Database"}, "values": {"sites": {"Pt1": {"Vzz_1e21_V_per_m2": -11.1, "asymmetry": 0.0, "Vzz_axis": "along c (towards a neighbouring Zn)"}, "Pt2": {"Vzz_1e21_V_per_m2": -9.87, "asymmetry": 0.0, "Vzz_axis": "along c (towards a neighbouring Zn)"}, "Zn1": {"Vzz_1e21_V_per_m2": -3.7, "asymmetry": 0.0, "isotope": "67Zn", "quadrupole_coupling_size_MHz": 10.9, "highest_NQR_line_MHz": 3.27}, "Zn2": {"Vzz_1e21_V_per_m2": -3.77, "asymmetry": 0.0, "isotope": "67Zn", "quadrupole_coupling_size_MHz": 11.1, "highest_NQR_line_MHz": 3.34}, "Ga": {"Vzz_1e21_V_per_m2": 16.4, "asymmetry": 0.0, "isotope": "69Ga", "quadrupole_coupling_size_MHz": 67.8, "highest_NQR_line_MHz": 33.9}, "Al": {"Vzz_1e21_V_per_m2": 6.06, "asymmetry": 0.0, "isotope": "27Al", "quadrupole_coupling_size_MHz": 21.5, "highest_NQR_line_MHz": 6.45}}}, "ground_state": {"method": "r²SCAN", "program": "dft", "energy_above_hull_meV_per_atom": 21, "magnetic_order": "none"}, "notes_on_the_results": {"notes": ["At Pt1, a coarser mesh of k-points changes the gradient by 7%.", "At Pt2, a coarser mesh of k-points changes the gradient by 8%.", "By Löwdin's projections in the DFT code, Pt1's d orbitals hold 9.17 electrons, and dxy + dx²−y² − (dxz + dyz)/2 − dz² is −0.07, with z along the axis of Vzz; Pt2's d orbitals hold 9.21 electrons, and dxy + dx²−y² − (dxz + dyz)/2 − dz² is −0.06, with z along the axis of Vzz. These counts move charge from anions to cations, so they compare only between sites with like neighbours, and to about 0.03 electron. A positive imbalance makes Vzz more positive, but uneven p orbitals, which aren't counted, often outweigh it.", "The gradient at Pt1 and Pt2 is what is left of large parts that cancel.", "At Zn1, Zn2, Ga and Al, a coarser mesh of k-points may change the gradient by up to a quarter, or by 0.04 × 10²¹ V/m² where it is small.", "We haven't compared a gradient at Pt1 and Pt2 with measurement, so the known error doesn't cover it."]}, "run_times": {"this_property": ["r²SCAN single point with electric field gradients (8 atoms, 3,610 k-points): 1.8 min on 4 vCPUs (Intel Xeon).", "r²SCAN single point with electric field gradients on a coarser k-mesh as a check (8 atoms, 1,800 k-points): 43 s on 4 vCPUs (Intel Xeon).", "r²SCAN single point (8 atoms, 864 k-points): 24 s on 4 vCPUs (AMD EPYC).", "Together these used 12 vCPU-minutes."]}}